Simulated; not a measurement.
{"material": "amorphous SiO₂/largely crystalline HfO₂ with an oxide layer of 75% Nb and 25% Li", "family": "dipole layers between amorphous silica and largely crystalline hafnia", "design": {"dopant": "Li", "codopant": "Nb", "share": 75}, "added_cations_1e14_per_cm2": {"Li": 1.81, "Nb": 5.44}, "method": "Learned potentials made this structure. NEP89 quenched the two films, and PET-MAD relaxed them, and then, with every mass set to 25 u, melted the middle of the stack at 5000 K, held it at 3200 K for 4.5 ps, cooled it to 1400 K in 9 ps and then to 100 K, and relaxed it. r²SCAN at 500 eV (PAW, Γ point, dipole correction) then relaxed it for up to 12 steps, towards 0.12 eV/Å. Atoms tagged 0 stayed where the potentials put them, and those tagged 2 moved as one body. The undoped stacks' and crystalline oxides' values were calculated beforehand in the DFT code, with the same PAW files. A threshold shift is the vacuum step of a blank, which is the same stack with a layer of HfO₂, less this stack's.", "check_against_measurements": "This method missed its check: for six elements, differences between mean shifts were 0.32 V off, where 0.25 was allowed and predicting no change gives 0.44. That supports a large change's direction, and not its size. The other quantities are unchecked. No measured shift was compared for Li. No measured shift was compared for Nb.", "limits": "There is no silicon channel, gate metal or fixed charge, and the layer was put at the interface by hand. The potentials have no explicit long-range electrostatics. PET-MAD's energies favour large dipoles more than r²SCAN's do, so it probably exaggerates differences between layers. The slab's free faces can set its gap. The melt's height is fixed by an assumed volume for each oxide, which the added thickness mostly repeats.", "note": "This is one small glass. Its step scatters from glass to glass by 0.6 to 1.2 V, depending on the layer, so only the mean of many is a prediction. A state's shares are as the DFT code divides it among the atoms, and another division would give other shares.", "zero_of_the_shifts": "The blank only adds HfO₂ to HfO₂, which should shift nothing, yet its vacuum step lies 0.26 ± 0.05 V from that of the stack with no layer, for an unknown cause. So the zero of these shifts is unsure by about that much, and those from the blank were mostly more negative than the measured ones.", "threshold_shift_of_all_cells_V": {"mean": -0.38, "standard_error": 0.066, "cells": 128, "mean_from_the_stack_with_no_layer": -0.116}, "r2SCAN": {"vacuum_step_hafnia_less_silica_eV": -0.263, "slab_gap_eV": 2.289, "highest_filled_state_shares": {"O": 0.96, "Si": 0.0, "Hf": 0.04, "Nb": 0.0, "Li": 0.0}, "lowest_empty_state_shares": {"O": 0.3, "Si": 0.02, "Hf": 0.01, "Nb": 0.66, "Li": 0.0}, "threshold_shift_V": -1.592, "largest_force_left_eV_per_angstrom": 0.079, "dopants": {"Li": {"effective_coordination_number": 3.41, "oxygen_bond_angstrom": 1.981, "share_of_its_oxygens_on_Si": 0.0, "share_of_its_oxygens_on_Hf": 1.0}, "Nb": {"effective_coordination_number": 4.72, "oxygen_bond_angstrom": 1.927, "share_of_its_oxygens_on_Si": 0.31, "share_of_its_oxygens_on_Hf": 0.62}}, "Si_O_Si_bridges": 43, "oxygens_on_one_Si": 10, "O_O_bonds": 0}, "structure_from_the_learned_potentials": {"cell_angstrom": [10.5, 10.5, 29.0], "elements": "O O O O O O O O O O Si O O Si O Si O Si Si Si O O Si O Si Si O O O O O O O O O Si Si Si Si O O O O Si Si Si Si O O O O O O Si O Si Si Si O Si Si O O O Si O O O O O O O Hf O O Hf O O O Hf Hf O Hf O Hf Hf Hf Hf O Hf O O Hf O O O Hf Hf Hf O O O O O O O O O O O O Hf Hf O Hf Hf O O O Hf O O Hf O O O O O Hf O O O O O O Hf O O Hf O O O O Hf Nb Nb Nb O Nb O Li O O O Nb O Li O O O O O Nb O O O O O", "tags": "000000101001100110010111001110000001011111110011010100101011101010111111111211222211112211212122112222211112221211221211111121212122122122112222111111111111111111111111", "positions_angstrom": [[5.554, 1.892, 6.069], [6.562, 4.452, 5.561], [10.26, 9.547, 7.506], [0.335, 1.472, 8.625], [4.855, 10.169, 7.434], [3.696, 0.195, 5.093], [8.992, 3.738, 12.146], [0.95, 10.071, 5.18], [0.845, 8.497, 12.078], [6.982, 8.707, 7.534], [5.445, 3.518, 6.363], [3.417, 8.621, 13.178], [5.681, 0.596, 11.92], [2.313, 3.588, 5.997], [0.058, 5.784, 7.772], [4.452, 6.425, 9.547], [2.121, 5.323, 12.19], [0.138, 5.9, 6.158], [1.889, 1.726, 8.229], [4.435, 7.666, 12.338], [4.656, 7.613, 8.339], [1.664, 7.324, 9.546], [1.244, 5.429, 13.551], [7.956, 4.001, 9.716], [2.177, 0.62, 5.553], [10.296, 10.442, 8.835], [6.354, 3.288, 11.739], [2.191, 0.605, 11.964], [8.093, 1.708, 10.907], [8.821, 9.131, 5.476], [3.919, 3.954, 5.905], [5.776, 3.847, 7.953], [0.394, 7.495, 5.808], [2.238, 0.575, 7.161], [6.264, 9.827, 5.293], [6.248, 9.695, 11.383], [7.304, 8.705, 5.921], [2.743, 1.848, 11.032], [0.342, 6.351, 9.232], [10.141, 5.74, 13.311], [8.884, 10.366, 9.534], [5.915, 5.704, 9.652], [4.055, 7.304, 10.852], [2.049, 4.702, 10.692], [7.601, 5.665, 6.003], [6.919, 4.729, 8.757], [8.742, 0.291, 11.08], [5.837, 8.445, 12.306], [7.612, 5.646, 7.626], [3.302, 5.2, 9.713], [9.173, 5.46, 5.557], [7.483, 5.572, 13.207], [2.057, 3.175, 7.544], [10.387, 9.056, 5.964], [0.854, 9.785, 9.863], [5.102, 0.3, 5.949], [5.438, 2.124, 12.422], [5.566, 8.991, 8.299], [0.583, 5.037, 10.096], [0.717, 8.305, 10.484], [7.84, 3.248, 11.142], [7.103, 7.134, 5.466], [4.728, 6.469, 13.408], [1.957, 2.213, 5.131], [8.865, 4.734, 13.394], [1.336, 4.87, 5.647], [5.848, 9.481, 9.83], [1.597, 3.626, 17.525], [1.778, 3.118, 10.904], [9.859, 7.446, 9.99], [2.912, 1.42, 9.476], [7.824, 9.667, 11.704], [1.488, 2.502, 15.698], [7.811, 8.038, 14.379], [6.222, 2.269, 19.497], [1.391, 7.29, 22.375], [0.165, 5.658, 18.928], [8.435, 3.574, 20.373], [8.39, 5.924, 23.85], [10.141, 4.624, 23.479], [4.893, 2.04, 22.378], [4.893, 5.921, 23.847], [1.473, 0.896, 19.082], [2.605, 9.724, 18.38], [0.95, 9.361, 16.932], [1.428, 5.635, 17.249], [6.639, 9.873, 23.477], [6.643, 4.628, 23.478], [7.088, 10.132, 18.818], [6.416, 8.374, 19.588], [6.639, 8.401, 22.085], [1.221, 0.895, 17.062], [1.39, 2.039, 22.379], [3.182, 5.836, 18.629], [1.389, 8.73, 23.9], [8.389, 0.671, 23.854], [4.915, 5.86, 17.228], [10.273, 7.663, 19.339], [10.139, 9.875, 23.478], [3.142, 3.15, 22.093], [10.141, 3.151, 22.091], [8.388, 8.73, 23.897], [4.894, 3.481, 23.904], [0.889, 1.004, 14.401], [7.815, 6.276, 16.003], [4.784, 9.697, 19.796], [3.29, 2.031, 15.55], [4.887, 0.671, 23.85], [10.141, 8.4, 22.088], [3.141, 8.402, 22.088], [1.44, 7.608, 17.783], [8.39, 7.289, 22.372], [3.263, 3.675, 19.196], [0.126, 9.687, 18.921], [4.89, 7.289, 22.373], [3.142, 4.624, 23.48], [1.514, 2.826, 20.145], [1.391, 5.92, 23.848], [5.243, 7.685, 18.082], [6.606, 4.281, 20.076], [10.098, 1.699, 19.013], [6.716, 5.107, 18.24], [5.169, 2.726, 15.88], [4.398, 3.825, 17.491], [8.392, 3.482, 23.904], [1.518, 7.669, 20.303], [10.138, 5.872, 21.892], [4.7, 4.11, 20.402], [8.391, 2.038, 22.379], [4.902, 7.233, 20.374], [1.39, 3.478, 23.907], [3.133, 0.623, 21.893], [5.861, 4.861, 15.573], [3.141, 5.874, 21.893], [10.136, 0.622, 21.894], [3.281, 7.997, 19.313], [4.89, 8.729, 23.901], [6.638, 0.623, 21.893], [10.161, 3.609, 19.473], [5.184, 0.901, 16.987], [1.388, 0.67, 23.852], [6.642, 5.873, 21.89], [6.643, 3.152, 22.09], [3.139, 9.876, 23.478], [3.34, 7.622, 14.887], [0.936, 10.247, 13.046], [9.376, 7.591, 15.516], [5.18, 7.481, 15.621], [6.544, 6.632, 14.479], [8.331, 7.596, 20.067], [3.45, 0.265, 16.576], [3.501, 1.65, 19.042], [2.694, 9.118, 15.77], [3.985, 2.455, 11.826], [7.91, 4.287, 16.559], [0.112, 8.964, 14.923], [8.924, 0.262, 18.937], [5.579, 2.254, 14.0], [9.448, 8.324, 17.212], [1.393, 4.147, 14.541], [9.316, 3.916, 17.618], [7.064, 2.68, 16.615], [5.465, 0.753, 18.812], [9.982, 0.401, 12.126], [8.783, 3.993, 14.831], [1.798, 6.803, 14.185], [3.15, 6.062, 16.123], [10.453, 6.144, 15.959]]}, "structure_after_r2SCAN": {"cell_angstrom": [10.5, 10.5, 29.0], "elements": "O O O O O O O O O O Si O O Si O Si O Si Si Si O O Si O Si Si O O O O O O O O O Si Si Si Si O O O O Si Si Si Si O O O O O O Si O Si Si Si O Si Si O O O Si O O O O O O O Hf O O Hf O O O Hf Hf O Hf O Hf Hf Hf Hf O Hf O O Hf O O O Hf Hf Hf O O O O O O O O O O O O Hf Hf O Hf Hf O O O Hf O O Hf O O O O O Hf O O O O O O Hf O O Hf O O O O Hf Nb Nb Nb O Nb O Li O O O Nb O Li O O O O O Nb O O O O O", "tags": "000000101001100110010111001110000001011111110011010100101011101010111111111211222211112211212122112222211112221211221211111121212122122122112222111111111111111111111111", "positions_angstrom": [[5.554, 1.892, 6.069], [6.562, 4.452, 5.561], [10.26, 9.547, 7.506], [0.335, 1.472, 8.625], [4.855, 10.169, 7.434], [3.696, 0.195, 5.093], [9.022, 3.928, 12.15], [0.95, 10.071, 5.18], [0.969, 8.551, 12.039], [6.982, 8.707, 7.534], [5.445, 3.518, 6.363], [3.445, 8.79, 13.144], [5.721, 0.701, 11.867], [2.313, 3.588, 5.997], [0.058, 5.784, 7.772], [4.474, 6.444, 9.568], [2.189, 5.407, 12.194], [0.138, 5.9, 6.158], [1.889, 1.726, 8.229], [4.452, 7.796, 12.336], [4.656, 7.613, 8.339], [1.706, 7.354, 9.487], [1.324, 5.584, 13.559], [8.0, 4.019, 9.68], [2.177, 0.62, 5.553], [10.296, 10.442, 8.835], [6.432, 3.339, 11.681], [2.285, 0.644, 11.93], [8.314, 1.8, 10.986], [8.821, 9.131, 5.476], [3.919, 3.954, 5.905], [5.776, 3.847, 7.953], [0.394, 7.495, 5.808], [2.238, 0.575, 7.161], [6.264, 9.827, 5.293], [6.296, 9.791, 11.363], [7.304, 8.705, 5.921], [2.794, 1.911, 11.037], [0.374, 6.381, 9.222], [10.242, 5.904, 13.274], [8.924, 10.379, 9.607], [5.935, 5.716, 9.655], [4.105, 7.344, 10.867], [2.081, 4.744, 10.72], [7.601, 5.665, 6.003], [6.919, 4.729, 8.757], [8.856, 0.339, 11.159], [5.867, 8.556, 12.304], [7.612, 5.646, 7.626], [3.331, 5.228, 9.731], [9.173, 5.46, 5.557], [7.564, 5.818, 13.196], [2.057, 3.175, 7.544], [10.387, 9.056, 5.964], [0.907, 9.808, 9.816], [5.102, 0.3, 5.949], [5.494, 2.223, 12.402], [5.566, 8.991, 8.299], [0.625, 5.08, 10.105], [0.788, 8.34, 10.461], [7.937, 3.322, 11.141], [7.103, 7.134, 5.466], [4.756, 6.655, 13.462], [1.957, 2.213, 5.131], [8.931, 4.952, 13.377], [1.336, 4.87, 5.647], [5.887, 9.508, 9.818], [1.778, 3.895, 17.529], [1.798, 3.166, 10.959], [9.915, 7.482, 9.993], [2.927, 1.493, 9.471], [7.852, 9.774, 11.756], [1.631, 2.68, 15.711], [7.903, 8.298, 14.398], [6.356, 2.602, 19.558], [1.59, 7.752, 22.422], [0.351, 5.918, 18.982], [8.604, 3.794, 20.369], [8.59, 6.386, 23.898], [10.34, 5.087, 23.527], [5.092, 2.503, 22.425], [5.092, 6.383, 23.894], [1.658, 1.147, 19.132], [2.791, 9.966, 18.364], [1.122, 9.606, 16.959], [1.534, 5.89, 17.253], [6.838, 10.336, 23.524], [6.843, 5.09, 23.525], [7.277, 10.464, 18.816], [6.614, 8.711, 19.596], [6.839, 8.863, 22.132], [1.385, 1.13, 17.094], [1.589, 2.501, 22.426], [3.367, 6.131, 18.641], [1.589, 9.192, 23.947], [8.588, 1.134, 23.902], [5.088, 6.114, 17.249], [10.48, 7.931, 19.423], [10.338, 10.337, 23.525], [3.341, 3.612, 22.141], [10.34, 3.613, 22.139], [8.587, 9.192, 23.944], [5.094, 3.943, 23.952], [1.125, 1.137, 14.378], [7.923, 6.545, 16.002], [4.979, 10.03, 19.787], [3.441, 2.294, 15.571], [5.087, 1.134, 23.897], [10.34, 8.863, 22.135], [3.34, 8.864, 22.135], [1.558, 7.855, 17.822], [8.59, 7.751, 22.42], [3.434, 3.953, 19.185], [0.321, 9.947, 18.97], [5.089, 7.751, 22.42], [3.341, 5.087, 23.527], [1.701, 3.126, 20.181], [1.591, 6.382, 23.896], [5.492, 7.925, 18.097], [6.792, 4.605, 20.126], [10.311, 1.979, 19.004], [6.905, 5.359, 18.24], [5.333, 2.975, 15.866], [4.571, 4.083, 17.476], [8.591, 3.944, 23.952], [1.734, 7.995, 20.341], [10.337, 6.334, 21.94], [4.881, 4.467, 20.368], [8.59, 2.5, 22.427], [5.089, 7.619, 20.415], [1.589, 3.941, 23.955], [3.332, 1.085, 21.941], [6.004, 5.124, 15.566], [3.34, 6.336, 21.941], [10.336, 1.085, 21.942], [3.475, 8.244, 19.331], [5.09, 9.191, 23.948], [6.837, 1.085, 21.941], [10.349, 3.876, 19.501], [5.351, 1.191, 16.995], [1.587, 1.132, 23.899], [6.842, 6.335, 21.937], [6.843, 3.614, 22.138], [3.338, 10.338, 23.525], [3.452, 7.795, 14.894], [1.102, 10.274, 13.106], [9.458, 7.878, 15.566], [5.297, 7.74, 15.62], [6.646, 6.887, 14.473], [8.523, 7.951, 20.11], [3.65, 0.468, 16.585], [3.671, 1.933, 19.047], [2.821, 9.322, 15.751], [4.038, 2.558, 11.809], [8.072, 4.556, 16.594], [0.262, 9.152, 14.889], [9.122, 0.545, 18.975], [5.671, 2.395, 13.978], [9.585, 8.65, 17.231], [1.454, 4.328, 14.575], [9.51, 4.196, 17.622], [7.222, 2.951, 16.632], [5.652, 1.077, 18.829], [10.097, 0.374, 12.205], [8.854, 4.242, 14.826], [1.92, 6.941, 14.193], [3.287, 6.303, 16.162], [10.545, 6.428, 15.987]]}, "run_times": ["melt and quench of 2 cells with the learned potential PET-MAD, 64 runs (168 atoms): 2,368 to 6,025 s each on 4 vCPUs (AMD EPYC, Intel Xeon).", "r²SCAN relaxation, 128 runs (168 atoms): 86 to 1,017 s each on 16 vCPUs (AMD EPYC, Intel Xeon).", "HSE06 single point, 4 runs (168 atoms): 381 to 480 s each on 16 vCPUs (AMD EPYC)."]}